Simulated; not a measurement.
{"formula": "Bi2GeO5", "space_group": "Cmc2_1", "property": "point defect", "of": {"defect": "interstitial H"}, "method": {"name": "HSE06 supercell at one k-point, with the atoms relaxed from where r²SCAN left them after a search in PBEsol, and corrected for its size, with r²SCAN's changes of energy in a larger supercell of 144 atoms", "program": "VASP 6.6.1, with our DFT code for the band gap and the permittivities, and pydefect 0.10.1 for the correction", "known_error": "Hydrogen's levels were 0.09 eV from measured ones on average in eight semiconductors, though in wide gaps it came out deep where a shallow state is also seen; those tests had no larger supercell and no relaxation in the hybrid."}, "notes": ["Charges from +1 to −1 were calculated, in a supercell of 64 atoms whose images lie 9.9 Å apart. There, at one mean-value k-point, away from Γ, VASP relaxed 25 defect structures with PBEsol, and then, with r²SCAN, the best at each charge that the defect held. A relaxation stops, often at its first step in the second functional, once it is predicted to gain under 4 meV more in the first or 8 meV in the second, and that gain is counted. One that runs out of steps may have up to 50 meV left. The size correction (after Kumagai and Oba) uses a static permittivity of 21 to 41 by axis.", "Only its likeliest places were calculated, so a lower one may have been missed. Only the nearest neighbours are listed, so longer bonds may be left out.", "In such a compound of Bi, HSE06's gap may be too wide as well as too narrow, and the levels' depths err with it.", "The remaining notes are on the crystal's structure and ground state.", "With spin–orbit coupling a gap in r²SCAN is usually too narrow, so it needn't be nearer the real one than the gap without."], "caution": "The crystal's structure or ground state is in some doubt; see the notes after the results.", "values": {"host_band_gap_eV": 3.79, "stable_charges": [1, -1], "transition_levels": [{"charges": "+1/-1", "above_valence_band_eV": 3.19, "below_conduction_band_eV": 0.6}]}, "structure": {"cell": {"a": 15.722, "b": 5.519, "c": 5.401}, "sites": [["Bi", "8b", 0.1684, 0.2193, 0], ["Ge", "4a", 0, 0.3138, 0.4578], ["O", "4a", 0, 0.4163, 0.7719], ["O", "8b", 0.0959, 0.1682, 0.4065], ["O", "8b", 0.2481, 0.0146, 0.7236]], "relaxed_in": "r²SCAN", "starting_structure": "a calculated one from the Materials Project"}, "ground_state": {"method": "r²SCAN", "program": "our DFT code", "energy_above_hull_meV_per_atom": 9, "magnetic_order": "none"}, "notes_on_the_results": {"notes": ["VASP then relaxed the perfect cell and four of the defect's structures in HSE06, on the same lattice. The perfect cell's atoms moved by up to 0.03 Å, which gained 0.09 eV, and the defect's structures were given the same moves beforehand. The valence-band top is the perfect cell's highest level, moved by r²SCAN's step from its k-point to the true top. The gap of 3.79 eV is HSE06's by our DFT code on r²SCAN's structure, plus the 0.03 eV by which relaxing widened it at the cell's k-point. These values leave out spin–orbit coupling, which narrows the ground state's gap by 0.27 eV.", "With r²SCAN, VASP also relaxed the states that are stable or nearly so in a larger supercell, of 144 atoms whose images lie 12.6 Å apart, and corrected them likewise. That changed their energies by +0.06 eV at +1, +0.04 eV at 0 and −0.01 eV at −1. HSE06 wasn't run in that cell, and its energies at those charges are given the same changes.", "As the Fermi level rises through the gap, the defect's charge goes from +1 to −1. (+1/−1) lies 3.19 eV above the valence-band top and 0.60 eV below the conduction-band bottom. It takes more than one electron at once (negative U), and there the charge 0 lies 0.56 eV higher.", "Counting from the valence-band top, the study from r²SCAN's energies, in HSE06's gap of 3.76 eV on r²SCAN's structure, has (+1/−1) at 3.03 eV.", "At a charge of +1, it has 1 O at 0.98 Å, and one O atom has moved 0.7 Å towards it. At a charge of −1, it has 1 Ge at 1.61 Å.", "The defect's own relaxation in HSE06 gained 0.02 eV at +1, 0.03 eV at 0 and 0.05 eV at −1.", "From H₂ gas at 1000 K and 1 bar, whatever else that would form, H⁺ costs −1.65 eV with the Fermi level at the valence-band top.", "The remaining notes are on the crystal's structure and ground state.", "Learned potentials relaxed some other structures of this formula and put them higher, and DFT didn't calculate them, so one may still be lower.", "Without spin–orbit coupling, a wide gap in r²SCAN of an oxide of Bi is typically within about 10% of the measured edge of absorption."]}, "run_times": {"this_property": ["Our DFT code, r²SCAN single point (16 atoms, 36 k-points): 23 s on 4 vCPUs (Intel Xeon).", "Our DFT code, HSE06 single point with band energies (16 atoms, 24 k-points, bands at 2 k-points): 41 s on 16 vCPUs (AMD EPYC).", "Our DFT code, r²SCAN single point with band energies (16 atoms, 100 k-points, bands at 4 k-points): 21 s on 4 vCPUs (AMD EPYC).", "Our DFT code, r²SCAN DFPT Γ-point phonons, permittivity and Born charges with their ground state (16 atoms, 36 k-points, further k-points of its own for the field's response): 37 s on 16 vCPUs (AMD EPYC).", "Our DFT code, r²SCAN DFPT Γ-point phonons with their ground state (16 atoms, 200 k-points): 93 s on 16 vCPUs (AMD EPYC).", "pydefect, finite-size charge corrections, 36 runs: 2 to 6 s each on 4 vCPUs, summing to 86 s.", "Its runs, timed or not, include those on the perfect crystal, and the semilocal search for the defect's structures."]}}